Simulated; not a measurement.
{"title": "Diffusion of Mg through TiB₂, by Ti vacancies", "series": ["Guests in TiB₂, on the Ti site", "Mg in conducting borides, oxides and phosphides, on a metal's site"], "method": "Plane-wave PAW DFT in our DFT code, in a neutral periodic cell of the ideal crystal, of fixed size, at 0 K, with no zero-point energy or spin–orbit coupling. The learned potential PET-OMat-S 1.0 proposed starting structures, and gives none of the values. r²SCAN relaxed them with quicker settings: a 2×2×2 k-mesh, a smearing of 0.2 eV, coarser grids, larger cores for a host's late metals, and plane waves that fade out around 390 eV. r²SCAN's energies are single points at those structures, on a 6×6×5 mesh (interpolated from a coarser one) with that cutoff at 390 eV and a search for lower electronic and magnetic states, and are extrapolated from a smearing of 0.1 eV to none. PBEsol, RPBE and optB86b-vdW gave single points on the coarse mesh, with spin only where r²SCAN has moments and with those structures stretched to each one's own lattice, and take r²SCAN's correction for the mesh.", "search": "The potential found 7 forms and tried 43 paths between them. r²SCAN then made 7 relaxations, screened the saddles that could matter by single points, and made 4 climbing-image elastic bands, from bent starts. No saddle's vibrations were calculated. The search allows one vacancy, within 5.5 Å of the guest, and at most one host atom on a wrong site, so it leaves out clusters of vacancies. This is diffusion through the perfect lattice, while in a real film grain boundaries are often much faster.", "definitions": "The migration barrier is the highest saddle of the lowest path found on which the guest can travel without end, over the defect's lowest form. The pair has to travel as a whole, so the vacancy must also get round the guest, or leave it and come back. A binding energy is positive where the two attract. The activation energies are the highest saddle over the lone guest on its site, with and without the cost of making the vacancy, and hold at low temperature while few guests are paired. But where a vacancy costs less than the binding energy, most guests on these sites are paired in equilibrium, so the one with equilibrium vacancies counts from the pair, and equals the migration barrier. Clusters aren't allowed for. A guest that prefers another sort of site has to pay that difference too. A removed host atom goes to a reservoir at either of two limits. Each is where the host meets that pure element (hexagonal close-packed Ti; α-rhombohedral B) or, if that comes first, where the other element's vacancies cost nothing. Each method has its own limits, which are named as in r²SCAN. These are outer bounds, which ignore antisites, the host's other compounds and any that the guest would form. A relaxation volume is by how much the defect would swell the crystal at a fixed shape (which the bulk modulus also assumes), and directions are on the conventional cell's three axes.", "known_errors": "Against measurements, the main method's activation energies with equilibrium vacancies, taken at a pure element's chemical potential or midway between the two and not at these records' narrower limits, were 51% off on average (2.25 eV, and at worst 101% too high, for Mo in MoSi₂) for 10 cases in TiC, ZrC, NbC, NiAl, MoSi₂, TiSi₂, CoSi₂ and TiN, and 9 were too high. That misses our mark for the values. The other functionals erred alike. The cell's size and the search's limits explain a part. The rest, which wasn't tested, is probably that real samples are off stoichiometry, and diffuse by clusters of defects or along boundaries. So diffusion in a real film may be many decades faster. The barrier wasn't checked apart from the other terms. In tests, a final mesh 1.6 times as dense moved 9 barriers by 0.01 eV on average (0.4% of their size, and 0.03 eV at most), and 21 vacancies' formation energies by 0.03 eV on average (1.4% of their size, and 0.13 eV at most). Cells of twice the size moved 14 barriers by 0.09 eV on average (3.0% of their size, and 0.39 eV at most), and 12 vacancies' formation energies by 0.07 eV on average (2.3% of their size, and 0.29 eV at most). VASP in our DFT code's place moved 7 barriers by 0.01 eV on average (0.3% of their size, and 0.02 eV at most), and 4 vacancies' formation energies by 0.01 eV on average (0.3% of their size, and 0.02 eV at most). The search can miss a lower path or form. Of 53 routes that a test searched again, twice as hard and with other potentials, 4 ended with a saddle or a resting form over 0.1 eV lower, and 2 with one that much higher, by up to 23% of the barrier. Binding energies are less sure in proportion. The denser mesh moved 7 of them by 0.03 eV on average (9% of their size, and 0.06 eV at most), and the larger cells moved 10 by 0.04 eV (10%, and 0.14 eV at most).", "doubts": ["Some of these results are doubtful; see the notes after them."], "host": {"name": "TiB₂", "structure": "AlB₂ type", "space_group": "P6/mmm (191)", "r²SCAN lattice constants, Å": [3.025, 3.025, 3.222], "r²SCAN bulk modulus, GPa": 263, "supercell": "192 sites, at least 12.1 Å from their images", "formation energy, eV per atom": {"r²SCAN": -1.12, "PBEsol": -1.13, "RPBE": -1.04, "optB86b-vdW": -1.1}, "r²SCAN mean Bader charges, e": {"Ti": 1.54, "B": -0.77}, "r²SCAN chemical potentials, in eV from the pure elements'": {"Ti-rich": {"Ti": 0.0, "B": -1.68}, "B-rich": {"Ti": -3.36, "B": 0.0}}}, "values": {"migration barrier, eV": {"r²SCAN": 5.65, "PBEsol": 5.77, "RPBE": 5.39, "optB86b-vdW": 5.58}, "vacancy's formation energy, eV": {"against pure Ti": {"r²SCAN": 5.19, "PBEsol": 5.6, "RPBE": 4.92, "optB86b-vdW": 5.27}, "Ti-rich": {"r²SCAN": 5.19, "PBEsol": 5.6, "RPBE": 4.92, "optB86b-vdW": 5.27}, "B-rich": {"r²SCAN": 1.82, "PBEsol": 2.21, "RPBE": 1.81, "optB86b-vdW": 1.98}}, "activation energy with equilibrium vacancies, eV": {"Ti-rich": {"r²SCAN": 11.11, "PBEsol": 11.59, "RPBE": 10.52, "optB86b-vdW": 11.06}, "B-rich": {"r²SCAN": 7.75, "PBEsol": 8.2, "RPBE": 7.42, "optB86b-vdW": 7.77}}, "binding energy of the lowest pair, eV": {"r²SCAN": -0.27, "PBEsol": -0.22, "RPBE": -0.22, "optB86b-vdW": -0.21}, "activation energy at a fixed concentration of vacancies, eV": {"r²SCAN": 5.92, "PBEsol": 5.99, "RPBE": 5.6, "optB86b-vdW": 5.79}, "r²SCAN binding energy of a pair 5.24 Å apart, eV": -0.29, "the path's highest hop that moves the guest": {"in which": "the guest moves 2.91 Å", "its top over the lowest pair, eV": {"r²SCAN": 2.76, "PBEsol": 2.78, "RPBE": 2.6, "optB86b-vdW": 2.69}}, "directions": "That barrier is for travel within the (0 0 1) plane or any equivalent. A vacancy that goes further than 5.5 Å from the guest wasn't tried, and might open more directions at that barrier.", "migration barrier in all three dimensions (an upper bound), eV": {"r²SCAN": 8.66, "PBEsol": 8.73, "RPBE": 8.23, "optB86b-vdW": 8.54}, "agreement": "r²SCAN, PBEsol, RPBE and optB86b-vdW put the migration barrier from 5.39 to 5.77 eV, a spread of 7% of r²SCAN's value."}, "rates": {"about": "Each is log₁₀ of a rate in s⁻¹, as ν exp(−E/kT) with that functional's energy. ν is 7.9 THz, the frequency in a sine-shaped well of the limiting hop's r²SCAN height, length and mass. That leaves out the entropy and the number of equivalent hops, which can add two or more decades, and an error of 0.1 eV is 0.75 decades at 400 °C.", "one pair's passages over the highest saddle": {"100 °C": {"r²SCAN": -63.5, "PBEsol": -65.0, "RPBE": -59.9, "optB86b-vdW": -62.4}, "400 °C": {"r²SCAN": -29.4, "PBEsol": -30.3, "RPBE": -27.4, "optB86b-vdW": -28.9}, "800 °C": {"r²SCAN": -13.7, "PBEsol": -14.2, "RPBE": -12.4, "optB86b-vdW": -13.3}}}, "the lowest form, in r²SCAN": {"form": "The guest is on a site of Ti, 0.04 Å from its centre. Empty site: Ti (3.2 Å from the guest).", "guest's nearest atoms' distances, Å": {"B": [2.37, 2.37, 2.37, 2.37, 2.37, 2.37, 2.41, 2.41, 2.41, 2.41, 2.41, 2.41], "Ti": [3.02, 3.02, 3.02, 3.02, 3.02, 3.02]}, "guest's Bader charge, e": 1.68, "guest's Bader volume, Å³": 4.4, "guest's moment, μB": 0.0, "relaxation volume, Å³": 0.3, "atoms around the guest (x y z from it, Å)": "B 1.51 -0.87 1.61; B -1.51 -0.87 1.61; B -1.51 0.87 1.61; B 0.00 -1.74 1.61; B 1.51 0.87 1.61; B 0.00 1.74 1.61; B 0.00 -1.75 -1.66; B -1.51 -0.87 -1.66; B 0.00 1.75 -1.66; B 1.51 0.87 -1.66; B 1.51 -0.87 -1.66; B -1.51 0.87 -1.66; Ti 1.51 -2.61 -0.04; Ti 3.02 0.00 -0.04; Ti -1.51 -2.61 -0.04; Ti -3.02 0.00 -0.04; Ti -1.51 2.61 -0.04; Ti 1.51 2.61 -0.04; Ti 0.00 0.00 -3.29"}, "the highest saddle, in r²SCAN": {"on a hop in which": "an atom of Ti moves 3.0 Å", "that atom's nearest atoms' distances, Å": {"B": [2.05, 2.06, 2.13, 2.14, 2.67, 2.67], "Mg": [2.57]}, "guest's nearest atoms' distances, Å": {"B": [2.31, 2.31, 2.34, 2.34, 2.34, 2.34, 2.44, 2.44, 2.44, 2.44, 2.7, 2.71], "Ti": [2.57, 2.89, 2.89, 2.99, 2.99]}, "guest's Bader charge, e": 1.66, "guest's Bader volume, Å³": 4.4, "guest's moment, μB": 0.0, "relaxation volume, Å³": 5.9, "atoms around the guest (x y z from it, Å)": "B -1.39 0.80 1.66; B -1.39 0.80 -1.66; B 0.14 1.66 1.64; B -1.37 -0.95 1.64; B -1.37 -0.95 -1.64; B 0.14 1.66 -1.64; B 0.18 -1.82 1.63; B 1.66 0.75 1.63; B 1.66 0.75 -1.63; B 0.18 -1.82 -1.63; Ti 2.23 -1.29 0.00; B 1.64 -0.94 1.94; B 1.64 -0.94 -1.94; Ti -1.38 2.54 0.00; Ti -2.89 -0.08 0.00; Ti 1.65 2.49 0.00; Ti -1.33 -2.68 0.00; Ti 0.11 -0.06 3.29; Ti 0.11 -0.06 -3.29"}, "path": {"about": "Energies here are r²SCAN's with the quicker settings, over form A, which is the lowest with the final ones. These hops can be repeated without end, and each round advances the guest by 1.51 Å along [0 1 0] on average.", "forms": {"A": {"energy, eV": 0.0, "form": "The guest is on a site of Ti, 0.04 Å from its centre. Empty site: Ti (3.2 Å from the guest)."}, "B": {"energy, eV": 0.11, "form": "The guest is on a site of Ti, 0.06 Å from its centre. Empty site: Ti (3.0 Å from the guest)."}}, "hops": [{"from": "B", "to": "B", "in which": "an atom of Ti moves 3.0 Å", "top, eV": 5.66}, {"from": "B", "to": "B", "in which": "the guest moves 2.91 Å", "top, eV": 2.74}]}, "notes_on_the_results": {"doubts": ["In r²SCAN the guest and a vacancy on the Ti sites still repel by 0.29 eV when 5.24 Å apart. If that comes from the cell's size, that site's solution, binding and activation energies are off by up to as much."]}, "run_times": ["r²SCAN relaxation of the perfect supercell, in our DFT code (192 atoms): 76 s on 16 vCPUs (AMD EPYC).", "r²SCAN single points at the full cutoff, on the fine mesh with a search for lower electronic states, and on the coarse mesh, in our DFT code, 2 runs (191 to 192 atoms): 804 to 831 s each on 16 vCPUs (AMD EPYC, Intel Xeon).", "single points in PBEsol, RPBE, optB86b-vdW, in our DFT code, 2 runs (191 to 192 atoms): 163 to 170 s each on 8 vCPUs (AMD EPYC).", "relaxations of a reference crystal or molecule in each functional, in our DFT code, 8 runs (2 to 36 atoms): 6 to 49 s each on 8 vCPUs (AMD EPYC).", "a search for forms and paths with the learned potential PET-OMat-S 1.0, which only proposes structures (191 atoms): 989 s on 8 vCPUs (AMD EPYC).", "a stretch of the search for the lowest path, which is many r²SCAN relaxations and elastic bands, in our DFT code (191 atoms): 102 s on one H100.", "r²SCAN single points at the full cutoff, on the fine mesh with a search for lower electronic states, and on the coarse mesh, in our DFT code, 6 runs (191 to 192 atoms): 32 to 49 s each on one H100.", "single points in PBEsol, RPBE, optB86b-vdW, in our DFT code, 2 runs (191 to 192 atoms): 11 to 40 s each on one H100.", "a search for single sites' forms with the learned potential PET-OMat-S 1.0, which only proposes structures, 2 runs (191 to 192 atoms): 179 to 612 s each on 4 vCPUs (AMD EPYC).", "r²SCAN relaxations of one site, in our DFT code, 2 runs (191 to 192 atoms): 74 to 108 s each on 8 vCPUs (AMD EPYC, Intel Xeon 6975P-C)."]}